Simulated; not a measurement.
{"material": "amorphous Hf₉₃Pb₇ oxide", "nominal_atomic_percent": {"Hf": 31.74, "O": 65.87, "Pb": 2.39}, "how_its_cells_were_made": "The learned potential PET-MAD-S 1.6 cooled 6 melts of about 100 atoms (starting temperature 4300 to 4500 K) at 96 to 99 K/ps, with its pressure corrected to DFT's, to 45% of their starting temperature, and then to 300 K in a few ps. VASP, in r²SCAN+rVV10 without spin, then relaxed each glass's atoms and volume at 0 K. Springs kept the hot anions from pairing. So fast a quench leaves more disorder than a real glass has, and the composition may really crystallise or unmix.", "cell": "Number 6 of 6. One cell's values scatter about the glass's.", "atoms_in_the_cell": {"Hf": 32, "O": 66, "Pb": 2}, "structure": {"method": "A learned potential's quench, last relaxed in r²SCAN+rVV10 by our DFT code.", "cubic_cell_side_angstrom": 10.775, "positions_angstrom": {"Hf": [[6.73, 9.88, 9.09], [1.27, 7.57, 1.48], [1.24, 1.2, 4.41], [6.8, 5.66, 5.07], [1.9, 2.92, 7.56], [8.89, 4.89, 2.43], [5.43, 2.27, 9.73], [2.09, 8.31, 9.04], [7.85, 4.95, 8.91], [9.43, 7.24, 7.33], [9.33, 2.31, 9.46], [4.63, 5.23, 8.29], [1.65, 5.86, 6.85], [4.44, 8.68, 0.99], [3.43, 2.85, 1.54], [10.06, 10.29, 10.57], [4.82, 0.13, 3.88], [8.85, 7.31, 0.44], [8.7, 1.38, 4.33], [0.13, 2.33, 1.6], [3.62, 6.19, 3.16], [7.29, 9.38, 5.97], [6.11, 3.11, 3.17], [9.28, 8.28, 3.96], [2.18, 0.78, 9.95], [6.34, 2.21, 6.36], [5.82, 5.13, 0.77], [3.9, 0.17, 7.22], [9.72, 4.09, 5.97], [1.95, 8.86, 4.5], [0.92, 4.93, 10.66], [4.5, 7.78, 6.13]], "O": [[5.89, 3.62, 7.88], [8.06, 2.96, 5.63], [3.84, 1.4, 0.19], [3.18, 10.11, 8.92], [6.4, 0.64, 10.42], [0.51, 10.13, 4.82], [2.12, 5.74, 1.76], [7.85, 5.41, 0.53], [9.37, 1.3, 0.53], [5.1, 6.67, 4.41], [8.17, 9.2, 10.63], [10.34, 2.03, 5.46], [10.39, 6.1, 1.09], [3.26, 4.42, 7.09], [4.34, 4.23, 10.18], [5.48, 8.76, 10.15], [6.75, 5.06, 2.83], [2.57, 8.86, 0.32], [10.08, 3.68, 0.01], [1.76, 3.15, 0.4], [2.95, 8.12, 2.77], [4.31, 4.42, 2.52], [8.1, 5.6, 6.96], [2.83, 10.6, 3.91], [8.91, 0.36, 8.98], [1.92, 2.24, 2.8], [7.64, 7.55, 5.04], [0.45, 7.86, 3.43], [5.77, 3.82, 5.06], [1.26, 4.73, 8.66], [0.71, 7.57, 7.74], [8.38, 10.02, 4.01], [9.41, 3.68, 7.96], [2.64, 6.85, 5.19], [0.69, 1.85, 8.89], [8.78, 5.18, 4.41], [7.81, 0.52, 6.24], [4.83, 6.77, 1.49], [2.09, 1.24, 6.36], [10.39, 8.66, 0.91], [5.63, 6.26, 6.82], [5.8, 0.94, 8.08], [2.98, 9.24, 6.3], [8.16, 2.83, 2.81], [5.3, 9.99, 2.15], [8.48, 7.21, 2.43], [1.04, 3.98, 6.05], [6.18, 5.87, 9.56], [9.15, 6.53, 9.27], [1.45, 6.88, 10.26], [7.49, 3.08, 9.71], [0.95, 0.49, 0.68], [10.52, 6.03, 6.12], [7.91, 8.68, 7.85], [3.45, 1.92, 8.5], [6.6, 1.3, 4.11], [10.57, 3.92, 2.72], [0.68, 9.84, 9.22], [5.48, 9.25, 4.92], [4.7, 1.2, 5.71], [4.49, 1.85, 2.92], [3.35, 6.98, 7.95], [9.53, 8.74, 5.99], [10.34, 1.08, 3.12], [5.5, 9.32, 7.35], [5.83, 3.07, 1.03]], "Pb": [[10.41, 10.72, 7.08], [7.37, 0.3, 1.54]]}}, "density": {"method": "The volume that VASP's r²SCAN+rVV10 gave after the learned potential's quench.", "known_error": "It was 4% from the measured density (root mean square) in 45 oxide glasses and dense films.", "g_per_cm3": 9.53}, "thermal_conductivity": {"method": "Calculated by the harmonic theory of Allen and Feldman, in r²SCAN+rVV10 without spin, by our plane-wave PAW DFT code. That relaxed the cell's atoms again at its volume, to 0.003 eV/Å, and found its force constants by perturbation theory, at 500 eV and Γ. They were interpolated to 4×4×4 wavevectors, with the long-ranged forces of the Born charges. A mode's diffusivity sums its couplings to the others by the heat flux, and we gave that sum's delta function a Gaussian's standard deviation of 1.1 meV, which is four spacings of the lower half of the modes. The modes have Bose–Einstein statistics, and the structure is frozen at every temperature. Anharmonicity, the long free paths of sound waves, any electrons' heat and a film's interfaces are left out.", "known_error": "It usually reads low, and it failed its check on films. For about 55 bulk oxide glasses at room temperature, it gave a median 0.8 of the measured value, and 0.65 to 1.1 for eight in ten. About a quarter of those were measured as diffusivities, which we multiplied by our own heat capacities. For 19 oxide and nitride films the median was 0.8 too, but that range was 0.5 to 1.6, and it predicted the changes between one laboratory's films no better than assuming none. In–Zn and In–Ga–Zn oxides read 0.45 to 0.75, and no oxide of Hf or Zr could be checked. Other temperatures are nearly unchecked, and the cold values can be much lower still, as Si₃N₄'s was at 100 K.", "at_300_k_w_per_m_k": 0.817, "along_x_y_and_z_at_300_k_w_per_m_k": [0.802, 0.846, 0.802], "by_temperature_w_per_m_k": {"100 K": 0.396, "150 K": 0.55, "200 K": 0.668, "250 K": 0.755, "300 K": 0.817, "400 K": 0.894, "500 K": 0.937, "600 K": 0.962}}, "dielectric_response": {"method": "Perturbation theory in r²SCAN+rVV10 by our DFT code, on a shifted 2×2×2 mesh, with the ions' part from the harmonic modes at Γ. One soft mode can dominate that part in a cell.", "known_error": "These weren't themselves checked against measurements. In 356 oxide cells both constants were a median 2% above those of a method in VASP, whose static constant erred by about 25% against measured oxides. That one was 1.6 to 1.8 times too high for five of nine films with much La or Zr, and only 0.4 to 0.6 of the four highest measured constants, those of Nb₂O₅, SrTa₂O₆, LaLuO₃ and a bismuth borate.", "electronic_dielectric_constant": 4.48, "static_dielectric_constant": 20.4, "mean_born_charges_e": {"Hf": 5.0, "O": -2.53, "Pb": 3.39}}, "run_times": ["r²SCAN+rVV10 relaxation, perturbation theory with a field and Allen–Feldman sums in our DFT code (100 atoms): 885 s on 16 vCPUs (AMD EPYC)."]}